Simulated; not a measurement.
{"formula": "Ca2Ir4GaGe3", "space_group": "P-4m2", "property": "orbital make-up of the electronic states", "method": {"name": "r²SCAN, with Löwdin's projections of the states", "program": "our DFT code", "known_error": "In our tests on 61 crystals, our DFT code and VASP agreed within 0.05 eV on a centre and 1 point on a share nine times in ten, but another choice of orbitals often changes a share by 10 to 60% of itself, and typically moves a centre by 0.1 eV, or by 0.3 for an early metal's d and 0.7 for a metal's p."}, "notes": ["Our DFT code projects the states on free atoms' orbitals, made orthogonal by Löwdin's method, and our own script averages over energy, so counts and shares are approximate.", "A shell's centre is the mean energy of the middle 80% of its filled states, over all its element's atoms, and its marks are the means around their 10% and 90% points. Its count includes its share of the bonds, so a formally empty shell has one too.", "Energies are from the Fermi level, and states are counted down to −12 eV, or −17 for Ga 4s, Ga 4p, Ge 4s and Ge 4p. A shell may have gaps between its marks, so its centre is a mean and needn't be a level. Weight in a distant band can pull a mark far out, and the centre too.", "Densities of states are of both spins, and are converged to about 5%, except beside narrow peaks and in dips. Those at the Fermi level are averaged over about 0.1 eV, so beside a steep edge they take in its tail.", "The rest of the states lies in shells that aren't named, such as most elements' outer s, or in no orbital, as between the atoms. Most metals' empty p shells aren't projected on, so their neighbours' counts and shares take in part of that weight.", "The empty d shell of Ca is projected on for the shares, and not for the counts.", "The d shell of Ca is wide enough to take in part of the neighbours' states, so its weight at the Fermi level can be too high.", "These states are calculated without spin–orbit coupling, which would split Ir 5d."], "values": {"filled_shells": {"Ir 5d": {"electrons_per_atom": 8.2, "centre_eV": -2.98, "lower_mark_eV": -5.3, "upper_mark_eV": -1.3}, "Ga 4s": {"electrons_per_atom": 1.2, "centre_eV": -7.07, "lower_mark_eV": -10.0, "upper_mark_eV": -2.4}, "Ga 4p": {"electrons_per_atom": 2.2, "centre_eV": -4.03, "lower_mark_eV": -9.1, "upper_mark_eV": -0.7}, "Ge 4s": {"electrons_per_atom": 1.4, "centre_eV": -9.63, "lower_mark_eV": -11.0, "upper_mark_eV": -4.0}, "Ge 4p": {"electrons_per_atom": 2.9, "centre_eV": -4.19, "lower_mark_eV": -6.4, "upper_mark_eV": -1.1}}, "states_at_the_fermi_level_per_eV_per_atom": 0.39, "mean_states_per_eV_per_atom_in_ranges_from_the_fermi_level": {"−1.5 to 0 eV": 0.42, "−0.3 to 0 eV": 0.37, "0 to 0.3 eV": 0.39, "0 to 1.5 eV": 0.42}, "shares_at_the_fermi_level_percent": {"Ir 5d": 40, "Ge 4p": 22, "Ca 3d": 14, "Ga 4p": 9, "Ge 4s": 5, "Ga 4s": 2, "the rest": 10}, "states_at_the_fermi_level_per_eV_per_atom_of_its_element": {"Ca 3d": 0.26, "Ir 5d": 0.38, "Ga 4s": 0.067, "Ga 4p": 0.33, "Ge 4s": 0.06, "Ge 4p": 0.28}}, "structure": {"cell": {"a": 4.175, "c": 10.286}, "sites": [["Ca", "2g", 0, 0.5, 0.2473], ["Ir", "1a", 0, 0, 0], ["Ir", "1b", 0.5, 0.5, 0], ["Ir", "2g", 0, 0.5, 0.633], ["Ga", "1c", 0.5, 0.5, 0.5], ["Ge", "1d", 0, 0, 0.5], ["Ge", "2g", 0, 0.5, 0.8717]], "relaxed_in": "r²SCAN", "starting_structure": "a calculated one from the Alexandria database"}, "ground_state": {"method": "r²SCAN", "program": "our DFT code", "energy_above_hull_meV_per_atom": 18, "magnetic_order": "none"}, "notes_on_the_results": {"notes": ["Within 1.5 eV of the Fermi level the density of states, per eV and atom and averaged over about 0.1 eV, is highest (0.84) at the lower end of that range. Within 1.5 eV of the Fermi level it is lowest (0.32) at +1.05 eV."]}, "run_times": {"this_property": ["Our DFT code, r²SCAN single point with density of states, 2 runs (10 atoms, 324 k-points, 1,792-point k-mesh for the density of states): 32 to 35 s each on 16 vCPUs (AMD EPYC).", "Of these, the runs added for the analysis of the shells (methods run: r²SCAN) used 8.5 vCPU-minutes.", "Of these, the runs added for the analysis of the Fermi level (methods run: r²SCAN) used 9.3 vCPU-minutes.", "A calculation may also rest on runs that weren't added for it."]}}